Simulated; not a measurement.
{"formula": "MnPtAsO6", "space_group": "C2/c", "property": "plasma frequency and Fermi velocity", "method": {"name": "r²SCAN+U (U = 1.7 eV on Mn)", "program": "The DFT code and BoltzTraP2 26.3.1", "known_error": "In our tests on 28 metals, its plasma frequencies missed the measured ones by 13% in the median and were mostly too high, most of all in the magnets Fe and FeSn, at 1.7 and 2.6 times the measured."}, "notes": ["BoltzTraP2 interpolated the bands from 860 irreducible k-points. The sums over the Fermi surface are at 300 K, without spin–orbit coupling. The plasma frequency is Drude's, unscreened. All electrons are taken to have one mean free path λ, which isn't calculated. Correlations that make electrons heavier are left out.", "These figures depend on the U, and this method can leave a real Mott insulator metallic.", "These are the figures of the magnetic order that is given, and can change much with that order.", "The remaining notes are on the crystal's structure and ground state.", "r²SCAN+U can choose the wrong magnetic order, or give one to a crystal that really has none.", "With a U, an order of the d orbitals can distort a crystal far more than it really does."], "caution": "Some of these results are doubtful; see the notes after them.", "structure": {"cell": {"a": 5.048, "b": 8.452, "c": 8.714, "beta": 93.64}, "sites": [["Mn", "4a", 0, 0, 0], ["Pt", "4e", 0, 0.3307, 0.25], ["As", "4e", 0, 0.6634, 0.25], ["O", "8f", 0.139, 0.49, 0.6341], ["O", "8f", 0.1492, 0.1805, 0.6327], ["O", "8f", 0.1826, 0.1673, 0.1284]], "relaxed_in": "r²SCAN+U (U = 1.7 eV on Mn)", "starting_structure": "a calculated one from the Alexandria database"}, "values": {"plasma_frequency_eV": 0.47, "rms_fermi_velocity_1e5_m_per_s": 1.52, "resistivity_times_mean_free_path_1e-16_ohm_m2": 388, "lowest_plasma_frequency_eV": 0.3, "highest_plasma_frequency_eV": 0.57, "resistivity_times_mean_free_path_along_best_axis_1e-16_ohm_m2": 298, "resistivity_times_mean_free_path_along_worst_axis_1e-16_ohm_m2": 717, "spin_polarisation_of_current_percent": 100}, "ground_state": {"method": "r²SCAN+U", "program": "dft", "energy_above_hull_meV_per_atom": 50, "magnetic_order": "ferromagnetic", "kind_of_order_is_decided_in_this_method": false}, "notes_on_the_results": {"notes": ["The plasma frequency is 0.57 eV at 17° from [101], 0.49 along b and 0.30 at 12° from [10−1], with a root mean square of 0.47.", "The resistivity times λ is 298 × 10⁻¹⁶ Ω m² at 14° from [101], 336 along b and 717 at 16° from [10−1], with a harmonic mean of 388.", "The mean plasma frequency is 0.47 eV for the majority spin and 0.02 eV for the minority spin, which add in squares. In these sums the two spins have 0.04 and 0.00 states per eV and atom. With one relaxation time, the current's spin polarisation is 100%, in favour of the majority spin.", "In this method it has few carriers, whose number rests on a slight overlap of the bands, so these figures are only rough.", "The remaining notes are on the crystal's structure and ground state.", "The crystal's relaxation began in space group P-31c with 18 atoms in the primitive cell, and didn't keep that symmetry.", "The gap depends on the magnetic order: on the k-points of the final runs in r²SCAN+U, an order with opposed spins at +10.1 meV per Mn has a gap of about 0.3 eV, where the given order has none.", "The crystal comes out as a metal with its U, which suits insulators: a U favours moments, and an order of charges or orbitals that would open a gap can be missed."]}, "run_times": {"this_property": ["r²SCAN+U single point with band energies, 6 runs (18 atoms, 500 k-points, spin-polarised): from 40 s (bands at 130 k-points) to 72 s (bands at 430 k-points) on 16 vCPUs (AMD EPYC), summing to 5.3 min.", "BoltzTraP2, band interpolation and Boltzmann transport, 3 runs (18 atoms, 9 bands): from 4 s (130 irreducible k-points) to 5 s (860 irreducible k-points) on 4 vCPUs (AMD EPYC), summing to 13 s.", "Together these used 86 vCPU-minutes."]}}